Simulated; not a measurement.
{"formula": "La2Ag2GeSi", "space_group": "P-6m2", "property": "Bader charges", "method": {"name": "r²SCAN, with Bader's analysis of the density", "program": "our DFT code", "known_error": "In our tests on over 100 crystals, our DFT code's and VASP's mean charges of an element differed by 0.01 e in the median, and by about 0.3 e at most, in perchlorates, where our DFT code's match a calculation with all the electrons."}, "notes": ["Sites are numbered by element in the order of the structure's list, and are given only where an element's atoms differ by 0.05 e or more.", "A Bader charge is not an oxidation state: in a salt it's usually smaller, and in an alloy it also counts how the atoms share the space.", "Our own script averages the atoms' charges, and gives any maximum of the density on a bond between two like atoms of a non-metal or metalloid to those atoms.", "Electrons between the atoms, as in an electride, count as an atom's unless the density has a maximum there."], "values": {"mean_charges_e": {"La": 1.59, "Ag": -0.6, "Ge": -1.02, "Si": -0.98}, "charges_of_unlike_sites_e": {"Ag1": -0.63, "Ag2": -0.56}, "mean_basin_volumes_Å3": {"La": 22.8, "Ag": 22.9, "Ge": 26.2, "Si": 25.9}}, "structure": {"cell": {"a": 4.507, "c": 8.166}, "sites": [["La", "2g", 0, 0, 0.2493], ["Ag", "1c", "1/3", "2/3", 0], ["Ag", "1f", "2/3", "1/3", 0.5], ["Ge", "1d", "1/3", "2/3", 0.5], ["Si", "1e", "2/3", "1/3", 0]], "relaxed_in": "r²SCAN", "starting_structure": "a calculated one from the Open Quantum Materials Database"}, "ground_state": {"method": "r²SCAN", "program": "our DFT code", "energy_above_hull_meV_per_atom": 4, "magnetic_order": "none"}, "run_times": {"this_property": ["Our DFT code, r²SCAN single point with Bader charges (6 atoms, 726 k-points): 28 s on 4 vCPUs (AMD EPYC)."]}}